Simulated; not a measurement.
{"formula": "KSn5Br11", "space_group": "C2/m", "property": "Mössbauer parameters", "of": {"nucleus": "119Sn"}, "method": {"name": "r²SCAN+rVV10", "program": "dft", "known_error": "In our tests its isomer shifts missed 27 measured ones by 0.12 mm/s on average, and its splittings were typically a quarter off, and too large for tin(II)."}, "notes": ["The parameters are for atoms at rest. Velocities are for the γ ray of 23.87 keV. The splitting has the sign of eQVzz, for the excited level's tabulated quadrupole moment Q of −132 mb (Stone, IAEA, INDC(NDS)-0833, 2021). A site's number counts its element's sites in the structure's order.", "The isomer shift is against CaSnO₃ or SnO₂, from the density at the nucleus by a straight line that is fitted to the measured shifts of 27 sites. How well it ranks similar crystals hasn't been tested.", "Spin–orbit coupling is left out, which can move the gradients at and beside Sn. In our tests it moved some heavy elements' by next to nothing, and Bi's in Bi₂Se₃ by over half.", "Where the asymmetry is near 1, the signs and Vzz's axis say little.", "The remaining notes are on the crystal's structure and ground state.", "The gap of a halide in r²SCAN+rVV10 is typically 25 to 35% too narrow, by our tests."], "caution": "The crystal's structure or ground state is in some doubt; see the notes after the results.", "values": {"sites": {"Sn1": {"isomer_shift_mm_per_s": 4.19, "quadrupole_splitting_mm_per_s": -0.4, "Vzz_1e21_V_per_m2": 4.37, "asymmetry": 0.76, "Vzz_axis": "along b"}, "Sn2": {"isomer_shift_mm_per_s": 3.96, "quadrupole_splitting_mm_per_s": -0.4, "Vzz_1e21_V_per_m2": 4.25, "asymmetry": 0.96, "Vzz_axis": "towards a neighbouring Br"}}, "mean_isomer_shift_mm_per_s": 4.01}, "structure": {"cell": {"a": 12.766, "b": 13.507, "c": 7.01, "beta": 111.1}, "sites": [["K", "2a", 0, 0, 0], ["Sn", "2b", 0, 0.5, 0], ["Sn", "8j", 0.1995, 0.17, 0.7132], ["Br", "2c", 0, 0, 0.5], ["Br", "4i", 0.3128, 0, 0.6002], ["Br", "8j", 0.1149, 0.2207, 0.2832], ["Br", "8j", 0.1477, 0.3685, -0.1411]], "relaxed_in": "r²SCAN+rVV10", "starting_structure": "a calculated one from the Alexandria database"}, "ground_state": {"method": "r²SCAN+rVV10", "program": "dft", "energy_above_hull_meV_per_atom": 74, "magnetic_order": "none"}, "notes_on_the_results": {"notes": ["By Löwdin's projections, Sn1's valence shell holds 1.96 s and 1.42 p electrons, of which the p orbital along the axis of Vzz holds 0.44 electrons, and the two across it 0.49 each on average; Sn2's valence shell holds 1.93 s and 1.50 p electrons, of which the p orbital along the axis of Vzz holds 0.48 electrons, and the two across it 0.51 each on average. These counts move charge from anions to cations, so they compare only between sites with like neighbours, and to about 0.03 electron. In our tests an imbalance of under 0.2 electron followed the gradient poorly. In a few test crystals an s electron was worth about +3.6 mm/s of shift, and a p electron −0.4.", "The remaining notes are on the crystal's structure and ground state.", "The crystal's relaxation moved far from the starting structure."]}, "run_times": {"this_property": ["r²SCAN+rVV10 single point with electric field gradients (17 atoms, 75 k-points): 13 s on 16 vCPUs (Intel Xeon).", "r²SCAN+rVV10 single point (17 atoms, 75 k-points): 19 s on 16 vCPUs (Intel Xeon).", "Together these used 8.5 vCPU-minutes."]}}